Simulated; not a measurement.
{"formula": "Mg3Zn3As4", "space_group": "Cm", "property": "spin–orbit splittings at the band edges", "method": {"name": "r²SCAN with spin–orbit coupling", "program": "dft", "known_error": "In our tests on 11 semiconductors with no atom heavier than tellurium, r²SCAN's split-off energies were typically 5% under the measured ones (in Carrier and Wei, arXiv:cond-mat/0403409), while its gaps are usually too narrow, and its spin splittings have had only one test against measurement (Sakano et al., arXiv:1205.3005)."}, "notes": ["The bands, and so the gap, were made self-consistent with spin–orbit coupling, with no atom moved."], "caution": "Some of these results are doubtful; see the notes after them.", "values": {"r²SCAN_gap_without_the_coupling_eV": 0.71, "r²SCAN_gap_with_the_coupling_eV": 0.65, "valence_top_at": "Γ", "conduction_bottom_at": "Γ", "valence_spin_splitting_meV": 0, "valence_spin_splitting_coefficient_α_eV_Å": 0.17, "conduction_spin_splitting_meV": 0, "conduction_spin_splitting_coefficient_α_eV_Å": 0.06}, "structure": {"cell": {"a": 14.36, "b": 4.204, "c": 7.336, "beta": 99.7}, "sites": [["Mg", "2a", 0, 0, 0], ["Mg", "2a", 0.1414, 0, 0.3917], ["Mg", "2a", 0.4977, 0, 0.5275], ["Zn", "2a", 0.3528, 0, 0.1363], ["Zn", "2a", 0.6594, 0, 0.8981], ["Zn", "2a", 0.848, 0, 0.6285], ["As", "2a", 0.1819, 0, 0.0656], ["As", "2a", 0.4167, 0, 0.8217], ["As", "2a", 0.6788, 0, 0.5797], ["As", "2a", 0.9277, 0, 0.3213]], "relaxed_in": "r²SCAN", "starting_structure": "a calculated one from the Alexandria database"}, "ground_state": {"method": "r²SCAN", "program": "dft", "energy_above_hull_meV_per_atom": 69, "magnetic_order": "none"}, "notes_on_the_results": {"notes": ["Without the coupling, the valence edge at Γ has three levels within 317 meV. With it, the second pair of levels there lies 140 meV lower than the first, and the third 425 meV lower. The closest fit to one threefold level has a split-off energy of 239 meV. That doesn't count as a value, since levels so far apart may be unrelated, and fit by chance.", "Without the coupling, the conduction edge isn't a threefold level that lies clear of the other bands, so it gets no split-off energy.", "Spins at the valence edge: the band's two branches lie within 1 meV of each other. Near Γ they part by 2αk, with a linear coefficient α of 0.17 eV Å along [0 1 0] and next to nothing across it. The spins keep mostly to one axis, along [3 0 1]. Their component along it makes up 100% of their squared length, with each direction of k weighted by its splitting squared. Rashba's pattern makes up 48% of the spins' squared length, with the same weights.", "Spins at the conduction edge: the band's two branches lie within 1 meV of each other. Near Γ they part by 2αk, with a linear coefficient α of 0.06 eV Å across [3 0 2] and next to nothing along it. The spins circle round the point at right angles to k, in Rashba's pattern. Their component along any one axis makes up at most 51% of their squared length, with each direction of k weighted by its splitting squared. Rashba's pattern makes up 100% of the spins' squared length, with the same weights.", "The remaining notes are on the crystal's structure and ground state.", "At its size, the gap in r²SCAN is typically 20 to 40% too narrow, by our tests, and can be under half the real one."]}, "run_times": {"this_property": ["r²SCAN+SOC single point with band energies (10 atoms, 80 k-points, with a search for the band edges over many further k-points): 55 s on 16 vCPUs (AMD EPYC)."]}}